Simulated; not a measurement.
{"formula": "Sr4SbAsO", "space_group": "I4mm", "property": "point defect", "of": {"defect": "Se on As's site"}, "method": {"name": "HSE06 supercell at one k-point, with the atoms held where r²SCAN+rVV10 left them after a search in PBEsol, and corrected for its size", "program": "VASP 6.6.1, with our DFT code for the band gap and the permittivities, and pydefect 0.10.1 for the correction"}, "notes": ["Charges from +1 to −1 were calculated, in a supercell of 56 atoms whose images lie 9.7 Å apart. There, at one mean-value k-point, away from Γ, VASP relaxed ten defect structures with PBEsol, and then, with r²SCAN+rVV10, the best at each charge that the defect held. A relaxation stops, often at its first step in the second functional, once it is predicted to gain under 4 meV more in the first or 8 meV in the second, and that gain is counted. One that runs out of steps may have up to 50 meV left. The size correction (after Kumagai and Oba) uses a static permittivity of 14 to 21 by axis.", "Only the nearest neighbours are listed, so longer bonds may be left out.", "A shallow level's depth isn't the hybrid's own, since the model takes its mass and permittivity from the study in r²SCAN.", "The remaining notes are on the crystal's structure and ground state.", "The gap in r²SCAN+rVV10 is typically 20 to 30% too narrow, by our tests.", "With spin–orbit coupling a gap in r²SCAN+rVV10 is usually too narrow, so it needn't be nearer the real one than the gap without."], "caution": "Some of these results are doubtful; see the notes after them.", "values": {"host_band_gap_eV": 1.74, "stable_charges": [1, 0], "transition_levels": [{"charges": "+1/0", "above_valence_band_eV": 1.73, "below_conduction_band_eV": 0.01, "kind": "shallow donor"}]}, "structure": {"cell": {"a": 4.871, "c": 17.063}, "sites": [["Sr", "2a", 0, 0, 0], ["Sr", "2a", 0, 0, 0.3498], ["Sr", "4b", 0, 0.5, 0.1608], ["Sb", "2a", 0, 0, 0.8039], ["As", "2a", 0, 0, 0.5317], ["O", "2a", 0, 0, 0.1465]], "relaxed_in": "r²SCAN+rVV10", "starting_structure": "a calculated one, made by putting other elements into a structure from the Materials Project or the Crystallography Open Database and relaxing it with the learned potential PET-OMat"}, "ground_state": {"method": "r²SCAN+rVV10", "program": "our DFT code", "energy_above_hull_meV_per_atom": 0, "magnetic_order": "none"}, "notes_on_the_results": {"notes": ["VASP then ran HSE06 on two of the defect's structures and on the perfect cell, with the atoms held. Those are the states that were stable in r²SCAN or might become so, and the hybrid hasn't tested any other charge. The valence-band top is the perfect cell's highest level, moved by r²SCAN's step from its k-point to the true top, and the gap of 1.7 eV is HSE06's by our DFT code. These values leave out spin–orbit coupling, which narrows the ground state's gap by 0.13 eV.", "As the Fermi level rises through the gap, the defect's charge goes from +1 to 0. (+1/0) is shallow: no deeper state of its electron was found, and a hydrogen-like model with a calculated band mass of 0.28 free-electron masses binds it by roughly 0.011 eV. No negative state was found to be stable in the gap.", "Counting from the valence-band top, the study from r²SCAN+rVV10's energies, in the same gap, has (+1/0) shallow, about 0.011 eV from the conduction-band bottom by a hydrogen-like model.", "At a charge of +1, it has 9 Sr at 3.17 to 3.62 Å, where As had 9 Sr at 3.11 to 3.49 Å.", "At a charge of −1 the extra electrons spread widely from each of the search's usual starting structures that settled in PBEsol, whose conduction band lies too low. So four distorted starting structures were relaxed again at a k-point where that band lies 0.29 eV higher. None gave a settled structure with those electrons localised in the gap. A DX centre isn't ruled out."], "on_the_method": {"known_error": "Twenty donors' levels were 0.13 eV from measured ones on average, but the eight deeper than 0.1 eV were 0.3 off and the worst 1.2."}}, "run_times": {"this_property": ["Our DFT code, r²SCAN single point, 2 runs (7 atoms): 9 s (75 k-points) and 14 s (243 k-points) on 4 vCPUs (AMD EPYC).", "Our DFT code, r²SCAN single point with band energies, 6 runs (7 atoms, 75 k-points): from 7 s (bands at 6 k-points) to 19 s (bands at 50 k-points) on 4 vCPUs (AMD EPYC), summing to 62 s.", "Our DFT code, HSE06 single point (7 atoms, 72 k-points): 33 s on 16 vCPUs (AMD EPYC).", "Our DFT code, r²SCAN single point with band energies (7 atoms, 147 k-points, bands at 4 k-points): 13 s on 4 vCPUs (Intel Xeon).", "Our DFT code, r²SCAN DFPT Γ-point phonons, permittivity and Born charges with their ground state (7 atoms, 72 k-points, 576-point k-mesh for the density and further k-points of its own for the field's response): 1.9 min on 16 vCPUs (Intel Xeon).", "pydefect, finite-size charge corrections, 12 runs: 2 to 3 s each on 4 vCPUs, summing to 28 s.", "Its runs, timed or not, include those on the perfect crystal, and the semilocal search for the defect's structures."]}}